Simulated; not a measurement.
{"subject": "Segregation of P in place of Ti to the coincidence interface of C54 TiSi2(001) with two sheets of graphene", "series": ["Guests in place of Ti at the coincidence interface of C54 TiSi2(001) with two sheets of graphene, in which the guest changes", "P in place of Ti at the interfaces of TiSi2 (C54), in which the other material or the faces that meet changes"], "method": "Plane-wave PAW r²SCAN+rVV10, at a cutoff of 390 eV, with no spin–orbit coupling, zero-point energy or entropy. The periodic cell has 111 sites and one guest for every 0.59 nm² of the interface, 8.2 Å from its images. Its size is fixed, and its second interface, whose atoms are held, is 16.0 Å away across the TiSi2. The learned potential PET-MAD proposed forms at the interface from 52 starts. r²SCAN+rVV10 relaxed 3 of those forms, mostly the likeliest to be lowest. The perfect crystal, in a cell of 96 sites, was searched likewise. Throughout, the perfect crystal included, the guest replaces one Ti atom. It may prefer another sort of site, which isn't compared here. A guest beside a vacancy wasn't tried, and a large one may lie lower there. Nor was it tried on the sites of the C or inside that, where it may lie lower. Relaxations ran to 0.015 eV/Å, looser than the program's default, on 6 k-points with a Gaussian smearing of 0.25 eV. Each energy is a single point on 41 k-points, at a smearing of 0.15 eV, with a search for lower electronic states, extrapolated to no smearing. In those the program solves a few k-points and interpolates to the rest, which isn't its default, and the search's trials take a coarser mesh. The other cells' meshes are about as dense. The other methods are such single points on r²SCAN+rVV10's lowest structures, scaled to their own volume of TiSi2: rev-vdW-DF2 (390 eV, lengths × 1.0059) and RPBE+D4 (390 eV, lengths × 0.9936). Neighbours are an element's atoms up to 1.25 times as far as its nearest. A segregation energy is a form's energy less that of the guest's lowest form in the perfect crystal, so a negative one means that the interface binds it. Whether the guest would dissolve or precipitate isn't tested.", "known_errors": "In our tests on 6 cases at interfaces, twice the area moved the lowest segregation energy by 0.04 eV on average (8% of the mean size, and at most 0.11 eV), and the change in the work of separation by 0.07 eV on average (8% of the mean size, and at most 0.18 eV). Harder searches on other potentials found a form over 0.05 eV lower, in the bulk or at the interface, in none of 20 random cases, and on the faces in 4 of 20. None of those tests had a compound wire or SiO2. ", "lab_check": "Too few measurements could be compared to pass or fail our segregation energies at interfaces. Against the only one, a loosely measured enthalpy at Al's interface with Al₂O₃, r²SCAN bound the guest too weakly, by 57% of the measured size.", "clean_interface": {"method": "r²SCAN+rVV10", "surface_cells_of_wire_and_partner": [1, 4], "angle_between_their_shortest_lattice_vectors_deg": 0.1, "wire_strain_percent": 0, "partner_principal_strains_percent": [-2.8, -3.4], "wire_thickness_A": 16.0, "partner_thickness_A": 6.6, "wire_atoms_in_a_full_layer": 9, "wire_atoms_added_at_the_interface": 0, "wires_outer_layers": [{"atoms": 1, "spacing_from_the_partners_first_layer_A": 2.15}, {"atoms": 8, "spacing_from_the_partners_first_layer_A": 3.26}], "pairs_across_the_interface": {"Si-C": {"shortest_A": 3.19}, "Ti-C": {"shortest_A": 2.44, "within_2.83_A": {"pairs_per_nm2": 10.2, "mean_A": 2.48}}}, "parted_face": "The faces keep the interface's own arrangement or number of atoms, so they aren't both perfect.", "work_of_adhesion_against_a_perfect_face_J_m2": 0.44, "work_of_parting_one_layer_within_the_wire_J_m2": 3.76, "found_by": "learned potentials' searches over translations and the number of the wire's formula units, with the lowest forms relaxed in r²SCAN+rVV10. The orientation and termination were chosen, and the interface was kept sharp.", "antisites": "The clean interface already has Si on a site of the crystal's Ti (2.0 Å from the plane). Sites here are named by their atoms in the clean cell. So a guest or vacancy in such an atom's place is really on the other sublattice, and its binding includes that antisite's removal, while the other element in its place restores the crystal's order."}, "in_the_perfect_crystal": [{"form": "in place of Ti", "r²SCAN+rVV10": {"site_without_the_guest": {"neighbours": "10 Si at a mean 2.66 Å and 4 Ti at a mean 3.19 Å", "Voronoi_volume_A3": 14.0}, "guest_off_that_site_A": 0.75, "guest_to_neighbours_A": {"Si": [2.21, 2.21], "Ti": [2.7, 2.74]}, "guest_Voronoi_volume_A3": 15.1, "largest_move_of_the_host_A": 0.27, "guest_Bader_charge_e": -1.4}}], "at_the_interface": [{"form": "in place of Ti, 1.6 Å from the plane", "such_places_per_nm2": 1.7, "r²SCAN+rVV10": {"site_without_the_guest": {"neighbours": "6 C at a mean 2.48 Å, 4 Si at a mean 2.63 Å and 3 Ti at a mean 3.31 Å", "Voronoi_volume_A3": 14.8}, "guest_off_that_site_A": 1.36, "guest_to_neighbours_A": {"Si": [2.37, 2.46], "Ti": [2.5, 2.55, 2.6]}, "guest_Voronoi_volume_A3": 17.2, "largest_move_of_the_host_A": 1.13, "guest_Bader_charge_e": -1.12, "segregation_energy_eV": -3.2}}, {"form": "in place of Ti, 1.4 Å from the plane", "such_places_per_nm2": 1.7, "r²SCAN+rVV10": {"site_without_the_guest": {"neighbours": "7 Si at a mean 2.59 Å, 6 C at a mean 3.51 Å and 3 Ti at a mean 3.24 Å", "Voronoi_volume_A3": 16.2}, "guest_off_that_site_A": 0.98, "guest_to_neighbours_A": {"Si": [2.21, 2.36, 2.48], "Ti": [2.76]}, "guest_Voronoi_volume_A3": 17.7, "largest_move_of_the_host_A": 0.44, "guest_Bader_charge_e": -1.11, "segregation_energy_eV": -2.59}}], "lowest_form": {"segregation_energy_eV": {"r²SCAN+rVV10": -3.2, "rev-vdW-DF2": -2.92, "RPBE+D4": -3.57}, "agreement": "The methods agree on the sign. In r²SCAN+rVV10, rev-vdW-DF2 and RPBE+D4 the interface binds the guest. They span 0.65 eV, or 18% of the largest."}, "cohesion": {"method": "The cell is parted between its two materials by 13 Å of vacuum, with a dipole correction, and relaxed. The change in the work of separation is the guest's energy on the faces less that in its lowest form at the interface (Rice and Wang's measure), so a positive one strengthens it and a negative one embrittles it. This is ideal brittle parting, with no plasticity, and it matters only as far as the guest gathers there. r²SCAN+rVV10 relaxed 4 of the potential's forms on the faces. The two materials stay joined at the cell's second interface.", "lab_check": "This sort missed its lab check, of the sign of a guest's effect on adhesion. With the guest in the lowest form that counted on either face, r²SCAN (in some cases r²SCAN+rVV10) had the right sign in 12 of 13 cases where it lowers a measured adhesion, and in 6 of 11 where it raises one (3 of 11 before we found values on oxides' faces unsound, and stopped counting them). With the guest kept on the wire's face those were 9 of 13 and 9 of 11. Most of the measurements are loose, and a bare face can be far more reactive than a real one.", "doubts": ["Some of these results are doubtful; see the notes after them."], "with_the_guest_on_the_face_of_the_wire": {"form": "1.1 Å beyond the outermost plane of the face of TiSi2, with one Ti site left empty 1.9 Å away", "r²SCAN+rVV10": {"site_without_the_guest": {"neighbours": "6 Si at a mean 2.65 Å and 3 Ti at a mean 3.00 Å"}, "guest_off_that_site_A": 1.88, "guest_to_neighbours_A": {"Si": [2.25, 2.4], "Ti": [2.39]}, "largest_move_of_the_host_A": 0.89, "guest_Bader_charge_e": -1.1, "change_in_work_function_eV": 0.6, "segregation_energy_eV": -4.04}, "at_this_coverage": {"r²SCAN+rVV10": {"J_m2": -0.23, "percent_of_the_clean_work": -40.9}}, "on_another_form": "In RPBE+D4 the change is that of another of r²SCAN+rVV10's forms there, which lies lower in that method."}, "with_the_guest_on_the_face_of_the_other_material": "No form there counted, so there's no value, though that parting may be the easier one.", "notes_on_the_results": {"doubts": ["So its faces are metastable, and the value of a guest that disturbs them is unsure by up to about 0.4 eV."]}}, "structure": {"about": "The lowest form at the interface, relaxed in r²SCAN+rVV10, in Å, from the guest outwards. The interface is normal to z.", "cell": [[7.103, 4.125, 0.0], [-7.145, 4.125, 0.0], [0.772, -0.391, 22.646]], "atoms": "P 0.00 0.00 0.00; Si 2.13 -1.04 -0.12; Si -0.15 -1.16 -2.16; Ti -0.21 -2.49 -0.03; Ti 2.03 1.55 -0.07; Ti -0.25 1.56 -2.06; Si -2.68 -1.38 0.05; Si -2.63 1.57 -0.33; Si 2.18 0.18 -2.22; Si -0.26 3.18 -0.04; C 0.61 -0.29 3.25; Si -2.66 0.06 -2.20; C -0.57 -0.98 3.26; C 0.60 1.08 3.23; C -1.76 -0.29 3.30; C -0.59 1.77 3.26; C 1.80 -0.98 3.28; C -1.77 1.08 3.30; Ti 2.22 -2.56 -2.16; C -0.57 -2.35 3.25; C 1.79 1.77 3.25; Ti -2.56 -2.54 -2.22; C 1.81 -2.35 3.26; Si 4.46 0.35 0.02; C 0.62 -3.04 3.22; C 2.99 -0.29 3.34; Si -0.20 -3.92 -2.17; Si 0.99 0.92 -4.28; Ti -1.38 -0.50 -4.29; C -2.95 -0.98 3.33; C -0.60 3.14 3.28; C 2.98 1.08 3.32; C -2.96 1.77 3.33; Si 0.98 -1.90 -4.31; C -1.75 -3.04 3.33; Si -1.43 2.22 -4.28; C -2.94 -2.36 3.36; Si -5.11 0.04 -0.08; Si 4.60 -1.03 -2.21; C -4.14 -0.29 3.30; C -4.15 1.08 3.30; C 4.18 -0.98 3.36; Ti 3.36 -0.49 -4.33; Si -4.94 -1.18 -2.18; Si -1.34 -3.22 -4.33; Si -3.71 0.91 -4.31; Si -3.79 -1.88 -4.34; C -5.32 -0.98 3.26; C 5.36 -0.29 3.34; C 0.59 -0.21 6.44; C -0.60 0.48 6.46; Ti 0.99 -0.49 -6.41; Si -1.36 0.90 -6.42; C 0.60 -1.58 6.45; C 1.77 0.48 6.47; C -1.79 -0.21 6.50; C -0.61 1.85 6.47; Si -1.41 -1.88 -6.43; Si 0.94 2.24 -6.42; C -0.59 -2.27 6.48; C -1.78 -1.58 6.51; C 1.77 1.85 6.48; C 0.58 2.54 6.47; C 1.79 -2.27 6.49; C 2.96 -0.21 6.53; C -2.98 0.48 6.53; C -1.80 2.54 6.53; Si 1.03 -3.23 -6.42; C -6.51 -0.29 3.25; Si 3.39 0.90 -6.43; C 2.97 -1.58 6.53; C -2.98 1.85 6.55; Ti -3.76 -0.49 -6.44; C -0.58 -3.65 6.50; Si 3.34 -1.89 -6.43; Ti -6.14 -0.49 -4.30; C -2.96 -2.27 6.54; C -4.16 -0.21 6.53; C 4.15 0.48 6.56; C -4.15 -1.58 6.53; C -5.35 0.48 6.50; C 5.34 -0.21 6.55; Si -0.24 0.18 -8.53; Ti 5.73 -0.50 -6.42; Si 2.21 -1.17 -8.54; Ti -0.19 -2.56 -8.54; Ti 2.16 1.57 -8.54; Si -2.53 -1.18 -8.54; Si -0.18 2.95 -8.53; Ti -2.58 1.57 -8.54; C -6.54 -0.21 6.48; Si 4.51 0.19 -8.54; Si -4.99 0.19 -8.54; Ti -0.62 -0.89 9.85; Si 1.86 0.46 9.88; Si -0.73 1.90 9.89; Si 1.65 -2.21 9.89; Si -2.87 0.45 9.89; Si -0.47 -3.68 9.89; Si -3.11 -2.22 9.90; Ti 4.13 -0.89 9.84; Si -0.18 -1.16 -10.65; Ti -0.21 1.57 -10.69; Si 2.16 0.18 -10.66; Si -2.59 0.17 -10.65; Ti -5.36 -0.88 9.85; Ti -2.56 -2.56 -10.70; Si -2.57 2.96 -10.66; Si -4.93 -1.16 -10.65; Ti -4.96 1.57 -10.70; Si -7.34 0.17 -10.65"}, "run_times": ["r²SCAN+rVV10 stresses of the perfect crystal, for its lattice, in the DFT code (6 atoms): 131 s on 16 vCPUs (AMD EPYC).", "relaxations with the learned potential PET-MAD, which propose the guest's sites, 3 runs (96 to 111 atoms): 123 to 393 s each on 16 vCPUs (AMD EPYC, Intel Xeon).", "r²SCAN+rVV10 relaxation, 16 runs (96 to 111 atoms): 55 to 2,520 s each on 8 vCPUs (AMD EPYC, AMD EPYC 9755, Intel Xeon).", "r²SCAN+rVV10 single point, with a search for lower electronic states, in the DFT code, 7 runs (96 to 111 atoms): 527 to 1,472 s each on 8 vCPUs (AMD EPYC, Intel Xeon).", "rev-vdW-DF2 stresses of the perfect crystal, for its lattice, in the DFT code (6 atoms): 64 s on 16 vCPUs (AMD EPYC).", "rev-vdW-DF2 single point, with a search for lower electronic states, in the DFT code, 6 runs (96 to 111 atoms): 235 to 418 s each on 8 vCPUs (AMD EPYC, AMD EPYC 9755, Intel Xeon).", "RPBE+D4 stresses of the perfect crystal, for its lattice, in the DFT code (6 atoms): 67 s on 16 vCPUs (AMD EPYC).", "RPBE+D4 single point, with a search for lower electronic states, in the DFT code, 6 runs (96 to 111 atoms): 149 to 523 s each on 8 vCPUs (AMD EPYC, Intel Xeon).", "r²SCAN+rVV10 relaxation, 2 runs (111 atoms): 15 to 20 s each on one H100.", "r²SCAN+rVV10 single point, with a search for lower electronic states, in the DFT code (111 atoms): 34 s on one H100.", "rev-vdW-DF2 single point, with a search for lower electronic states, in the DFT code (111 atoms): 22 s on one H100.", "RPBE+D4 single point, with a search for lower electronic states, in the DFT code (111 atoms): 20 s on one H100."]}